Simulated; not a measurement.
{"formula": "La2Pt4B", "space_group": "P2_1/m", "property": "optical response and colour of a metal", "method": {"name": "r²SCAN", "program": "dft", "known_error": "In our tests on 21 metals, its reflectance near 633 nm missed the measured one by 4 percentage points in the median, but by 19 to 28 in copper, TiN and AuAl₂, and in an earlier test by 38 in VN."}, "notes": ["The spectrum is that of independent particles, without local fields or spin–orbit coupling. The free electrons' damping isn't calculated, but taken as 0.1 eV. The transitions between bands are smeared by 0.1 eV, and their lifetimes, which would smooth peaks and dips, are left out.", "A reflectance is a flat surface's at normal incidence, and the colour is that of its mirror reflection in daylight. They and ε are means over polarisations. The film is free-standing and has that mean ε, and the sunlight is AM1.5G. The sphere is far smaller than the wavelength, and a value for a range is a mean over photon energy.", "r²SCAN misplaces the f levels of La, so the transitions from or to them are unreliable.", "The lowest plasmon is taken as the first energy at which ε₁ rises through zero with an ε₂ under 2, or under 5 if that zero is sharp. The strongest peak of energy loss can lie far higher. Over 8 eV ε₁ often grazes zero, so the plasmon can be many eV wide, and another zero could have counted. Its energy hasn't been tested against measurement."], "values": {"unscreened_plasma_energy_of_free_electrons_eV": 3.43, "least_unscreened_plasma_energy_over_polarisations_eV": 1.8, "polarisation_of_plasmon_and_onset": "in the direction in which the crystal conducts best", "lowest_plasmon_eV": 11.11, "interband_onset_eV": null, "reflectance_percent": {"450 nm": 47, "550 nm": 47, "633 nm": 51, "650 nm": 52}, "permittivity_at_633_nm": {"ε1": 0.49, "ε2": 15}, "interband_ε2": {"0.5 eV": 58, "0.75 eV": 46, "1 eV": 31, "1.25 eV": 25, "1.5 eV": 22, "2 eV": 15, "3 eV": 14, "5 eV": 8.3}, "colour_CIELAB": {"L*": 75, "a*": 2, "b*": 1, "C*": 3}, "sunlight_absorbed_by_an_opaque_piece_percent": 45, "daylight_through_a_10_nm_film_percent": 31, "width_of_hyperbolic_range_eV": 0.0, "absorption_of_a_small_sphere_in_water_um2_per_um3": {"400 to 700 nm": 15, "700 to 1350 nm": 4.9}, "mean_interband_ε2_from_800_to_2500_nm": 35}, "structure": {"cell": {"a": 5.82, "b": 6.247, "c": 8.299, "beta": 109.65}, "sites": [["La", "2e", 0.2395, 0.25, 0.0863], ["La", "2e", 0.7544, 0.25, 0.5791], ["Pt", "2e", 0.1829, 0.25, 0.445], ["Pt", "2e", 0.6539, 0.25, 0.9241], ["Pt", "4f", 0.2161, 0.5323, 0.7691], ["B", "2e", 0.3539, 0.25, 0.7043]], "relaxed_in": "r²SCAN", "starting_structure": "a calculated one from the Alexandria database"}, "ground_state": {"method": "r²SCAN", "program": "dft", "energy_above_hull_meV_per_atom": 16, "magnetic_order": "none"}, "notes_on_the_results": {"notes": ["The free electrons' plasma energy is 3.43 eV (4.0 at 39° from c, 4.0 along b and 1.8 at 19° from a). The plasmon is given for light polarised in the direction in which the crystal conducts best. With the transitions between bands, the lowest plasmon lies at 11.11 eV, where that polarisation's ε₁ rises through zero and ε₂, with the free electrons' part, is 1.6.", "For light polarised in the direction in which the crystal conducts best, the ε₂ of the transitions between bands is already over 1 at 0.3 eV, the lowest energy that is looked at, so no onset is given. A clear window, in which it stays under 1 just above the plasmon, is looked for only where the plasmon lies under 5 eV.", "At 633 nm, by axis, ε is −6.1 + 15i at 46° from c, −2.4 + 17i along b and 9.9 + 13i at 27° from a. Depending on the polarisation, the reflectance runs from 41 to 59%, a contrast of 17 points by the unrounded values.", "The absorption of a small sphere of it in water has no strong, clear peak between 0.5 and 5 eV, but rises to 58 μm² per μm³ by 5 eV. The sphere's plasmon needs ε₁ near −3.5 and a small ε₂.", "From 0.3 eV, the lowest energy that is looked at, to 4.35 eV, ε₁ is negative for one polarisation and positive for another, and that is the widest of several such stretches. But to count as hyperbolic it has to be larger in size than ε₂ in both, and no such range is 0.05 eV wide. Within that stretch it comes nearest at 1.80 eV, where ε is −9.8 + 19i at 43° from c and 9.3 + 14i at 23° from a."]}, "run_times": {"this_property": ["r²SCAN single point with independent-particle optics (14 atoms, 216 k-points, 108-point k-mesh for the optics, 268 bands, k·p interpolation between the k-points): 90 s on 16 vCPUs (AMD EPYC)."]}}